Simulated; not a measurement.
{"formula": "Sr2Cu3Ge", "space_group": "Fmmm", "property": "plasma frequency and Fermi velocity", "method": {"name": "r²SCAN", "program": "The DFT code and BoltzTraP2 26.3.1", "known_error": "In our tests on 28 metals, its plasma frequencies missed the measured ones by 13% in the median and were mostly too high, most of all in the magnets Fe and FeSn, at 1.7 and 2.6 times the measured."}, "notes": ["BoltzTraP2 interpolated the bands from 942 irreducible k-points. The sums over the Fermi surface are at 300 K, without spin–orbit coupling. The plasma frequency is Drude's, unscreened. All electrons are taken to have one mean free path λ, which isn't calculated. Correlations that make electrons heavier are left out."], "structure": {"cell": {"a": 8.497, "b": 8.635, "c": 14.826}, "sites": [["Sr", "8f", 0.25, 0.25, 0.25], ["Sr", "8h", 0, 0.2407, 0], ["Cu", "8i", 0, 0, 0.1682], ["Cu", "16n", 0.2464, 0, 0.4164], ["Ge", "8i", 0, 0, 0.3348]], "relaxed_in": "r²SCAN", "starting_structure": "a calculated one from the Alexandria database"}, "values": {"plasma_frequency_eV": 3.31, "rms_fermi_velocity_1e5_m_per_s": 4.65, "resistivity_times_mean_free_path_1e-16_ohm_m2": 24.0, "lowest_plasma_frequency_eV": 1.11, "highest_plasma_frequency_eV": 4.11, "resistivity_times_mean_free_path_along_best_axis_1e-16_ohm_m2": 15.4, "resistivity_times_mean_free_path_along_worst_axis_1e-16_ohm_m2": 140}, "ground_state": {"method": "r²SCAN", "program": "dft", "energy_above_hull_meV_per_atom": 105, "magnetic_order": "none"}, "notes_on_the_results": {"notes": ["The plasma frequency is 4.11 eV along c, 3.82 along a and 1.11 along b, with a root mean square of 3.31. On their own k-mesh, these sums have 0.44 states per eV and atom at the Fermi level.", "The resistivity times λ is 15.4 × 10⁻¹⁶ Ω m² along c, 19.0 along a and 140 along b, with a harmonic mean of 24.0."]}, "run_times": {"this_property": ["r²SCAN single point with band energies, 7 runs (12 atoms, 192 k-points): from 10 s (bands at 54 k-points) to 58 s (bands at 320 k-points) on 16 vCPUs, summing to 3.5 min.", "BoltzTraP2, band interpolation and Boltzmann transport, 4 runs (12 atoms): from 3 s (5 bands, 54 irreducible k-points) to 7 s (6 bands, 942 irreducible k-points) on 4 vCPUs (AMD EPYC), summing to 18 s.", "Together these used 57 vCPU-minutes."]}}